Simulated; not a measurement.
{"formula": "BaNi3(P2O7)2", "space_group": "P2_1/c", "property": "effective masses", "method": {"name": "r²SCAN+U without spin–orbit coupling or phonons, as the bare bands' conductivity masses, averaged over each edge's carriers at 300 K", "program": "The DFT code and BoltzTraP2 26.3.1"}, "notes": ["A carrier's mass is the harmonic mean over directions.", "The distance to the next band is the least at one k-point, among the states within 0.1 eV of the edge.", "The moments are held in their order, which a real crystal may have lost at 300 K. Another order, even of nearly the same energy, can halve or double a heavy mass.", "Values are capped at 50 mₑ. A heavier mass is only rough, and the interpolation's noise can make it far too light.", "These masses can depend strongly on the U, and with the same U two codes differed by a quarter in one of our tests. Real carriers in such a crystal may hop as small polarons, which are left out.", "Coordinates of k are in the reciprocal axes of the conventional cell.", "The remaining notes are on the crystal's structure and ground state.", "In our tests on oxides of divalent Mn or Ni, the gap in r²SCAN with a U was mostly too narrow, by up to 1.8 eV.", "r²SCAN+U can choose the wrong magnetic order, or give one to a crystal that really has none."], "caution": "Some of these results are doubtful; see the notes after them.", "structure": {"cell": {"a": 7.533, "b": 7.788, "c": 9.589, "beta": 112.89}, "sites": [["Ba", "2a", 0, 0, 0], ["Ni", "2b", 0.5, 0, 0], ["Ni", "4e", 0.3177, 0.1249, 0.4759], ["P", "4e", 0.1089, 0.0518, 0.6977], ["P", "4e", 0.3977, 0.7015, 0.1952], ["O", "4e", 0.0946, 0.5167, 0.8143], ["O", "4e", 0.1307, 0.1698, 0.5806], ["O", "4e", 0.1884, 0.6337, 0.1765], ["O", "4e", 0.2359, 0.1133, 0.8596], ["O", "4e", 0.3606, 0.6275, 0.6155], ["O", "4e", 0.4784, 0.5728, 0.1146], ["O", "4e", 0.4949, 0.2066, 0.1332]], "relaxed_in": "r²SCAN+U (U = 2.4 eV on Ni)", "starting_structure": "a guess, made by putting other elements into another crystal's structure, and relaxing or resizing it with learned potentials"}, "values": {"electron_mass_mₑ": "over 50", "electron_masses_by_direction_mₑ": {"at 20° from the normal to the bc plane": "over 50", "at 20° from c": "over 50", "along b": "over 50"}, "electron_density_of_states_mass_mₑ": 28, "effective_density_of_conduction_states_at_300_K_per_cm3": 3.8e+21, "conduction_bottom_at": "zone-boundary point k = (0.5, 0, 0)", "distance_to_the_next_conduction_band_of_its_spin_eV": 0.0, "hole_mass_mₑ": 8.8, "hole_masses_by_direction_mₑ": {"at 4° from c": 5.2, "along b": 9.9, "at 4° from the normal to the bc plane": 21}, "hole_density_of_states_mass_mₑ": 6.6, "effective_density_of_valence_states_at_300_K_per_cm3": 4.3e+20, "valence_top_at": "zone-boundary point k = (0.5, 0, 0)", "distance_to_the_next_valence_band_of_its_spin_eV": 0.08}, "ground_state": {"method": "r²SCAN+U", "program": "dft", "energy_above_hull_meV_per_atom": 0, "magnetic_order": "antiferromagnetic"}, "notes_on_the_results": {"notes": ["Electrons, whose edge lies at the zone-boundary point k = (0.5, 0, 0): 210 mₑ at 20° from the normal to the bc plane, 340 at 20° from c and 870 along b, with a harmonic mean of 340. Their density-of-states mass, with all bands and valleys, is 28.4 mₑ. At the edge's own wavevector, the next band of its spin lies 0.02 eV higher. Among the states within 0.1 eV of the edge, that vertical distance falls to zero."], "on_the_method": {"known_error": "We have no test on magnets or on bands as narrow as its electrons' and holes', whose masses depend strongly on the functional and the U, and whose real carriers often hop as small polarons."}}, "run_times": {"this_property": ["r²SCAN+U single point with band energies, 7 runs (44 atoms, 80 k-points, spin-polarised): from 92 s (bands at 61 k-points) to 3.2 min (bands at 140 k-points) on 16 vCPUs (AMD EPYC), summing to 19 min.", "BoltzTraP2, band interpolation and Boltzmann transport (44 atoms, 24 bands, 312 irreducible k-points): 6 s on 4 vCPUs (AMD EPYC).", "Together these used 5.0 vCPU-hours."]}}